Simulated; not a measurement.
{"material": "amorphous Y₀.₉B₀.₁O₁.₅ on GaN", "family": "amorphous insulators on GaN and silicon carbide", "design": {"channel": "GaN", "host": "Y", "guest": "B", "share": 0.1, "nitrogen": 0}, "what": "one cell of amorphous Y₀.₉B₀.₁O₁.₅", "formula": "Y36B4O60", "method": "Quenched from the melt with the learned potential PET-MAD, which also gave the vibrations, and relaxed with its cell in r²SCAN (our DFT code). The gap with vibrations is from one snapshot, so its difference from the gap at rest is noisy. A gap is at Γ. It passes over one filled level for every 20 anions, and up to as many empty ones that are spread over fewer than ten atoms. The optical permittivity is from r²SCAN in VASP.", "check_against_measurements": {"summary": "Barriers for holes were compared with 18 photoemission values from three groups, mostly of simple oxides on GaN. A change of insulator within one group's values was 0.63 eV off, against 1.03 eV for predicting no change, but among the metal oxides alone it was hardly better than predicting no change. Barriers for electrons failed the same check (1.6 eV off, no better than no change), and oxynitrides, the interface's own dipole and the other properties are unchecked.", "properties": {"barrier for holes": {"bar": "missed, with an error in a change of 0.63 eV, where 0.5 was allowed and predicting no change gives 1.03", "least_change_taken_as_resolved": "0.65 eV"}}, "failed": {"barrier for electrons": "an error in a change of 1.63 eV, against a bar of 0.50 and 1.60 for predicting no change"}}, "known_limit": "Against 12 measured cases on GaN and SiC, ten of this method's conduction edges were within about 0.8 eV, as often high as low. MgO's was about 3 eV too low, and that of an oxide of Al and Ti 1.5 eV too high. So a change in the barrier for electrons between insulators was no better than predicting none.", "caveats": ["By our own rule, a cell is partly crystallised if its cations' strongest Bragg peak is over half a perfect crystal's. Glassy ones have 0.15 to 0.4 of it, and some lie between.", "The hybrid's gaps of these glasses can miss those of real films by about 2 eV either way. Silica's is 9.9 eV against a measured 8.9 (Afanas'ev and Stesmans, 2000), and MgO's barriers on GaN are 2.3 eV for holes and 0.1 for electrons, against a measured 1.2 and 2.8 (Supardan and colleagues, 2019)."], "quench_ps": 14.1, "partly_crystallised": false, "density_g_cm3": 4.882, "optical_permittivity_zz": 3.741, "gap_ev": {"r2scan": 4.184, "hse06": 5.183, "dielectric_dependent_pbe0": 6.079, "dielectric_dependent_pbe0_with_vibrations": 5.859}, "cations": {"B": {"anions_around": 3.0, "median_bond_angstrom": 1.371}, "Y": {"anions_around": 6.25, "median_bond_angstrom": 2.305}}, "largest_force_left_ev_angstrom": 0.031, "structure_from_learned_potential": {"lattice_angstrom": [[11.287, 0.0, 0.0], [0.0, 11.287, 0.0], [0.0, 0.0, 11.287]], "sites_fractional": [["O", 0.9458, 0.9323, 0.8925], ["Y", 0.2832, 0.6836, 0.1036], ["O", 0.1907, 0.8046, 0.9869], ["O", 0.255, 0.5039, 0.4191], ["Y", 0.0986, 0.181, 0.2521], ["Y", 0.0256, 0.4578, 0.0242], ["O", 0.8812, 0.7387, 0.7592], ["Y", 0.0517, 0.0664, 0.7839], ["O", 0.6893, 0.4771, 0.1448], ["O", 0.9026, 0.8799, 0.3858], ["Y", 0.8607, 0.2804, 0.8539], ["O", 0.7363, 0.7288, 0.5054], ["Y", 0.925, 0.807, 0.5812], ["O", 0.4771, 0.6992, 0.2026], ["O", 0.5288, 0.8762, 0.5463], ["Y", 0.5894, 0.8527, 0.1305], ["Y", 0.3254, 0.3419, 0.0414], ["Y", 0.2421, 0.6684, 0.5518], ["O", 0.4173, 0.675, 0.4559], ["Y", 0.2603, 0.9868, 0.0483], ["O", 0.4571, 0.9406, 0.0105], ["O", 0.2351, 0.4528, 0.6657], ["Y", 0.8291, 0.6678, 0.1379], ["B", 0.7383, 0.4315, 0.0444], ["O", 0.7392, 0.8132, 0.2682], ["O", 0.1278, 0.6588, 0.2196], ["O", 0.0463, 0.367, 0.4972], ["O", 0.6943, 0.1268, 0.4855], ["O", 0.4409, 0.318, 0.3945], ["Y", 0.5742, 0.1018, 0.9921], ["Y", 0.6872, 0.1114, 0.6833], ["O", 0.7781, 0.9428, 0.6386], ["Y", 0.5322, 0.5687, 0.0384], ["O", 0.2104, 0.8337, 0.4409], ["O", 0.7783, 0.3449, 0.4027], ["O", 0.0946, 0.0096, 0.1574], ["O", 0.6299, 0.743, 0.7791], ["O", 0.9831, 0.1728, 0.9445], ["O", 0.7252, 0.3264, 0.661], ["Y", 0.355, 0.1249, 0.7563], ["Y", 0.5553, 0.3426, 0.8116], ["Y", 0.9171, 0.0285, 0.0662], ["B", 0.8548, 0.8491, 0.2805], ["O", 0.2435, 0.174, 0.3842], ["O", 0.3973, 0.4776, 0.1533], ["O", 0.3867, 0.0119, 0.473], ["Y", 0.4353, 0.5166, 0.3415], ["O", 0.9224, 0.8406, 0.1785], ["Y", 0.0456, 0.7627, 0.873], ["Y", 0.4235, 0.1449, 0.2968], ["O", 0.3896, 0.6876, 0.694], ["O", 0.5859, 0.9949, 0.8059], ["O", 0.3729, 0.9478, 0.6724], ["O", 0.431, 0.2185, 0.9124], ["O", 0.0646, 0.9247, 0.6486], ["O", 0.9533, 0.4463, 0.8324], ["O", 0.8984, 0.1695, 0.6953], ["Y", 0.1031, 0.8432, 0.2729], ["Y", 0.6013, 0.3081, 0.4948], ["O", 0.6377, 0.5087, 0.7101], ["O", 0.2849, 0.8589, 0.2047], ["O", 0.6, 0.5082, 0.4623], ["B", 0.7318, 0.4466, 0.6623], ["O", 0.7236, 0.9716, 0.027], ["O", 0.584, 0.1975, 0.1713], ["Y", 0.6913, 0.9267, 0.4444], ["O", 0.0257, 0.1009, 0.4252], ["Y", 0.4011, 0.8349, 0.3534], ["Y", 0.9072, 0.2212, 0.5039], ["O", 0.5039, 0.2299, 0.6569], ["Y", 0.7716, 0.6094, 0.8371], ["O", 0.2025, 0.1691, 0.6469], ["O", 0.4365, 0.4518, 0.9086], ["O", 0.893, 0.5567, 0.2764], ["Y", 0.3007, 0.5637, 0.8175], ["O", 0.2237, 0.0491, 0.8715], ["O", 0.9352, 0.6308, 0.9867], ["Y", 0.2463, 0.3238, 0.5152], ["O", 0.6843, 0.2064, 0.8687], ["Y", 0.0767, 0.5098, 0.3341], ["O", 0.6839, 0.7042, 0.0141], ["O", 0.1362, 0.6562, 0.7386], ["O", 0.5424, 0.9571, 0.2925], ["O", 0.8938, 0.1579, 0.2114], ["O", 0.8301, 0.5067, 0.6281], ["Y", 0.46, 0.8305, 0.8242], ["Y", 0.7538, 0.277, 0.2225], ["Y", 0.5642, 0.6723, 0.5929], ["Y", 0.7907, 0.5526, 0.4357], ["O", 0.4081, 0.6864, 0.9479], ["B", 0.432, 0.9481, 0.5665], ["O", 0.0239, 0.6323, 0.5082], ["O", 0.8365, 0.3617, 0.0519], ["O", 0.0959, 0.3712, 0.1894], ["O", 0.3027, 0.1683, 0.1437], ["Y", 0.0376, 0.4989, 0.6603], ["Y", 0.1802, 0.0234, 0.5147], ["O", 0.6876, 0.4537, 0.9358], ["Y", 0.7552, 0.8876, 0.832], ["O", 0.2038, 0.4934, 0.9778]]}, "structure_after_r2scan": {"lattice_angstrom": [[11.147, 0.042, 0.06], [0.042, 11.399, -0.098], [0.06, -0.098, 11.255]], "sites_fractional": [["O", 0.9455, 0.9313, 0.8929], ["Y", 0.278, 0.6857, 0.1004], ["O", 0.1885, 0.8065, 0.9847], ["O", 0.2563, 0.5037, 0.4239], ["Y", 0.1057, 0.1805, 0.25], ["Y", 0.0286, 0.4609, 0.021], ["O", 0.8752, 0.7444, 0.7608], ["Y", 0.0521, 0.0627, 0.7835], ["O", 0.6893, 0.4793, 0.1407], ["O", 0.8997, 0.8779, 0.3827], ["Y", 0.8636, 0.2807, 0.8513], ["O", 0.741, 0.7253, 0.5064], ["Y", 0.923, 0.8039, 0.5807], ["O", 0.4745, 0.6999, 0.2003], ["O", 0.5282, 0.8731, 0.5411], ["Y", 0.5885, 0.853, 0.1244], ["Y", 0.3159, 0.3465, 0.0517], ["Y", 0.242, 0.671, 0.5517], ["O", 0.4181, 0.6751, 0.454], ["Y", 0.2596, 0.9866, 0.0484], ["O", 0.4563, 0.9426, 0.0099], ["O", 0.241, 0.4498, 0.6687], ["Y", 0.8254, 0.6593, 0.1414], ["B", 0.7411, 0.433, 0.0393], ["O", 0.7357, 0.8083, 0.2667], ["O", 0.1262, 0.6612, 0.2259], ["O", 0.0501, 0.3613, 0.4933], ["O", 0.6923, 0.127, 0.4853], ["O", 0.442, 0.3188, 0.3991], ["Y", 0.5702, 0.1061, 0.9945], ["Y", 0.6854, 0.1148, 0.6826], ["O", 0.7754, 0.9443, 0.6351], ["Y", 0.528, 0.5681, 0.0424], ["O", 0.2094, 0.8314, 0.4405], ["O", 0.7837, 0.3436, 0.4083], ["O", 0.0916, 0.0103, 0.1572], ["O", 0.6246, 0.7532, 0.779], ["O", 0.9766, 0.1657, 0.9426], ["O", 0.7212, 0.3311, 0.6691], ["Y", 0.3577, 0.1242, 0.7581], ["Y", 0.5519, 0.3426, 0.816], ["Y", 0.9141, 0.0303, 0.0667], ["B", 0.8522, 0.8449, 0.2768], ["O", 0.2471, 0.1735, 0.3854], ["O", 0.3998, 0.4741, 0.1596], ["O", 0.3888, 0.0112, 0.4697], ["Y", 0.4391, 0.5145, 0.3455], ["O", 0.9207, 0.8355, 0.1741], ["Y", 0.0403, 0.7596, 0.8751], ["Y", 0.4283, 0.1431, 0.2979], ["O", 0.3856, 0.6914, 0.6931], ["O", 0.5761, 0.0029, 0.8027], ["O", 0.3688, 0.9477, 0.6671], ["O", 0.4266, 0.2216, 0.916], ["O", 0.0625, 0.924, 0.6444], ["O", 0.9888, 0.4238, 0.8343], ["O", 0.8966, 0.1668, 0.6916], ["Y", 0.0997, 0.848, 0.2741], ["Y", 0.6037, 0.3106, 0.4985], ["O", 0.6264, 0.5129, 0.7127], ["O", 0.2826, 0.8622, 0.2039], ["O", 0.6061, 0.5083, 0.4649], ["B", 0.7259, 0.4505, 0.6719], ["O", 0.7201, 0.9725, 0.0241], ["O", 0.5895, 0.2016, 0.1752], ["Y", 0.6917, 0.9284, 0.4427], ["O", 0.0302, 0.0928, 0.4196], ["Y", 0.4017, 0.8321, 0.3495], ["Y", 0.911, 0.2146, 0.4997], ["O", 0.5014, 0.2324, 0.6581], ["Y", 0.7565, 0.6213, 0.838], ["O", 0.2027, 0.1677, 0.6489], ["O", 0.4308, 0.4523, 0.9147], ["O", 0.8947, 0.5414, 0.2719], ["Y", 0.3018, 0.5662, 0.8182], ["O", 0.2262, 0.0418, 0.8694], ["O", 0.9278, 0.6262, 0.982], ["Y", 0.2535, 0.3208, 0.5174], ["O", 0.6836, 0.207, 0.8714], ["Y", 0.0839, 0.5068, 0.33], ["O", 0.6817, 0.7011, 0.0162], ["O", 0.1314, 0.6542, 0.734], ["O", 0.5429, 0.9575, 0.2885], ["O", 0.8991, 0.1679, 0.2121], ["O", 0.8292, 0.5088, 0.6481], ["Y", 0.4503, 0.8356, 0.824], ["Y", 0.7581, 0.2881, 0.2228], ["Y", 0.5644, 0.6736, 0.5902], ["Y", 0.8063, 0.5491, 0.4454], ["O", 0.4111, 0.6886, 0.9467], ["B", 0.4315, 0.9468, 0.5625], ["O", 0.01, 0.6215, 0.5033], ["O", 0.841, 0.3642, 0.0482], ["O", 0.1193, 0.3684, 0.1759], ["O", 0.3051, 0.1656, 0.1451], ["Y", 0.0429, 0.4914, 0.661], ["Y", 0.1832, 0.0225, 0.5156], ["O", 0.6923, 0.4543, 0.9303], ["Y", 0.753, 0.8959, 0.8281], ["O", 0.2055, 0.5193, 0.9868]]}, "run_times": ["r²SCAN and HSE06 on the channel's crystal in our DFT code (4 atoms): 11 s on 16 vCPUs (Intel Xeon).", "melt, quench and vibrations of the glass with PET-MAD, 6 runs (100 atoms): 1,810 to 1,949 s each on 4 vCPUs (AMD EPYC).", "r²SCAN relaxation of the glass in our DFT code, 6 runs (100 atoms): 137 to 576 s each on 16 vCPUs (Intel Xeon).", "levels of the glass in our DFT code, once with HSE06 and twice with dielectric-dependent PBE0, 6 runs (100 atoms): 255 to 721 s each on 16 vCPUs (Intel Xeon).", "melt and quench of the insulator on the channel with PET-MAD, 10 runs (282 atoms): 1,181 to 2,729 s each on 16 vCPUs (AMD EPYC).", "r²SCAN relaxation of the stack in our DFT code, 10 runs (372 atoms): 343 to 1,846 s each on 16 vCPUs (Intel Xeon)."]}